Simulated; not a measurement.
{"formula": "GaNb4S8", "space_group": "F-43m", "property": "formation and cohesive energy", "units": {"formation energy": "eV per atom", "cohesive energy": "eV per atom"}, "notes": ["The measured volume is a single paper's, mostly at room temperature, and other papers' can differ from it by 1 or 2%.", "These energies are for 0 K, without zero-point motion, and without spin–orbit coupling unless their method names it.", "The starting structure is a measured one from the Crystallography Open Database, with 13 atoms in the primitive cell.", "Each ground state has the lowest of a few collinear magnetic orders, which needn't be the real crystal's.", "A method without structure_from relaxed the crystal itself. Its time sums all of its runs on this crystal, with any search of magnetic orders. A method with structure_from starts from that ground state, whose runs its time leaves out, and so does one with relaxed_again_from, which then relaxes the crystal by its own method. Runs on elements and free atoms, which many crystals share, are mostly left out too. Machines differ, so like runs' times can differ severalfold. K-points are counted before symmetry."], "calculated": {"the local density approximation": [{"method": "LDA", "program": "our DFT code", "notes": ["Its PAW files were made for PBE, and in tests two programs' LDA formation energies typically differed by 0.01 eV per atom, and by 0.02 in oxides."], "values": {"formation energy": -1.133}, "volume_above_measured_percent": -4.3, "magnetic_order": "none", "vCPU_hours": 0.12, "longest_run": "Our DFT code, LDA single point with band energies (13 atoms, 6×6×6 k-mesh, bands at 45 k-points): 41 s on 4 vCPUs (Intel Xeon)"}], "GGAs": [{"method": "BLYP", "program": "our DFT code", "values": {"formation energy": -1.036}, "volume_above_measured_percent": 9.1, "magnetic_order": "none", "vCPU_hours": 0.33, "longest_run": "Our DFT code, BLYP single point (13 atoms, 5×5×5 k-mesh, spin-polarised, light settings): 30 s on 4 vCPUs (Intel Xeon)"}, {"method": "PBE", "program": "VASP 6.6.1", "values": {"formation energy": -1.03}, "volume_above_measured_percent": 2.6, "magnetic_order": "none"}, {"method": "PBE", "program": "our DFT code", "values": {"formation energy": -1.035}, "volume_above_measured_percent": 2.5, "magnetic_order": "none", "vCPU_hours": 0.33, "longest_run": "Our DFT code, PBE single point (26 atoms, 64 k-points, spin-polarised, light settings): 69 s on 4 vCPUs (Intel Xeon)"}, {"method": "PBEsol", "program": "our DFT code", "values": {"formation energy": -1.094}, "volume_above_measured_percent": -2.0, "magnetic_order": "none", "vCPU_hours": 0.12, "longest_run": "Our DFT code, PBEsol single point (13 atoms, 7×7×7 k-mesh): 28 s on 4 vCPUs (Intel Xeon)"}, {"method": "PBEsol", "program": "VASP 6.6.1", "values": {"formation energy": -1.089}, "volume_above_measured_percent": -1.9, "magnetic_order": "none"}, {"method": "revPBE", "program": "our DFT code", "values": {"formation energy": -0.96}, "volume_above_measured_percent": 4.8, "magnetic_order": "none", "vCPU_hours": 0.35, "longest_run": "Our DFT code, revPBE single point (26 atoms, 64 k-points, spin-polarised, light settings): 71 s on 4 vCPUs (Intel Xeon)"}, {"method": "RPBE", "program": "our DFT code", "values": {"formation energy": -0.949}, "volume_above_measured_percent": 5.7, "magnetic_order": "none", "vCPU_hours": 0.33, "longest_run": "Our DFT code, RPBE single point (26 atoms, 64 k-points, spin-polarised, light settings): 67 s on 4 vCPUs (Intel Xeon)"}], "GGAs with dispersion forces": [{"method": "BEEF-vdW", "program": "VASP 6.6.1", "values": {"formation energy": -1.023}, "volume_above_measured_percent": 3.5, "magnetic_order": "none"}, {"method": "optB86b-vdW", "program": "VASP 6.6.1", "values": {"formation energy": -1.109}, "volume_above_measured_percent": 0.1, "magnetic_order": "none"}, {"method": "optB88-vdW", "program": "VASP 6.6.1", "values": {"formation energy": -1.129}, "volume_above_measured_percent": 2.0, "magnetic_order": "none"}, {"method": "PBE+D3", "program": "our DFT code", "values": {"formation energy": -1.077}, "volume_above_measured_percent": -1.9, "magnetic_order": "none", "vCPU_hours": 0.33, "longest_run": "Our DFT code, PBE+D3 relaxation (13 atoms, 6×6×6 k-mesh, 7 steps): 40 s on 4 vCPUs (Intel Xeon)"}, {"method": "rev-vdW-DF2", "program": "VASP 6.6.1", "values": {"formation energy": -1.108}, "volume_above_measured_percent": 0.2, "magnetic_order": "none"}, {"method": "revPBE+D3", "program": "our DFT code", "values": {"formation energy": -1.084}, "volume_above_measured_percent": -4.0, "magnetic_order": "none", "vCPU_hours": 0.27, "longest_run": "Our DFT code, revPBE+D3 single point (26 atoms, 64 k-points, spin-polarised, light settings): 32 s on 4 vCPUs (Intel Xeon)"}, {"method": "rVV10", "program": "VASP 6.6.1", "values": {"formation energy": -1.072}, "volume_above_measured_percent": 3.9, "magnetic_order": "none"}, {"method": "vdW-DF-cx", "program": "VASP 6.6.1", "values": {"formation energy": -1.108}, "volume_above_measured_percent": -1.2, "magnetic_order": "none"}, {"method": "vdW-DF2", "program": "VASP 6.6.1", "values": {"formation energy": -1.097}, "volume_above_measured_percent": 10.4, "magnetic_order": "none"}, {"method": "vdW-DF3-opt2", "program": "VASP 6.6.1", "values": {"formation energy": -1.116}, "volume_above_measured_percent": -0.1, "magnetic_order": "none"}], "meta-GGAs": [{"method": "LAK", "program": "VASP 6.6.1", "values": {"formation energy": -1.232}, "volume_above_measured_percent": 6.3, "magnetic_order": "ferromagnetic", "notes_on_the_results": {"notes": ["Its relaxed structure has space group R3m."]}}, {"method": "MS2", "program": "VASP 6.6.1", "values": {"formation energy": -1.096}, "volume_above_measured_percent": 0.7, "magnetic_order": "none"}, {"method": "OFR2", "program": "VASP 6.6.1", "notes": ["In our tests this functional took one or more elements, which it isn't run on, to energies that seem too low by over 0.1 eV per atom. A compound could do the same."], "values": {"formation energy": -1.131}, "volume_above_measured_percent": -0.4, "magnetic_order": "none"}, {"method": "revTPSS", "program": "VASP 6.6.1", "notes": ["In our tests this functional took one or more elements, which it isn't run on, to energies that seem too low by over 0.1 eV per atom. A compound could do the same."], "values": {"formation energy": -1.054}, "volume_above_measured_percent": 0.4, "magnetic_order": "none"}, {"method": "r²SCAN", "program": "our DFT code", "values": {"formation energy": -1.199, "cohesive energy": 5.21}, "volume_above_measured_percent": 1.5, "magnetic_order": "none", "vCPU_hours": 0.38, "longest_run": "Our DFT code, r²SCAN single point (13 atoms, 4×4×4 k-mesh, spin-polarised): 30 s on 4 vCPUs (Intel Xeon)"}, {"method": "r²SCAN", "program": "VASP 6.6.1", "values": {"formation energy": -1.202, "cohesive energy": 5.19}, "volume_above_measured_percent": 1.5, "magnetic_order": "none"}, {"method": "r²SCAN", "program": "ABINIT 10.8.3", "values": {"formation energy": -1.204}, "volume_above_measured_percent": 1.4, "magnetic_order": "none"}, {"method": "r²SCAN+D3", "program": "our DFT code", "values": {"formation energy": -1.209}, "volume_above_measured_percent": -0.5, "magnetic_order": "none", "vCPU_hours": 0.41, "longest_run": "Our DFT code, r²SCAN+D3 single point with band energies (13 atoms, 6×6×6 k-mesh, bands at 45 k-points): 42 s on 4 vCPUs (Intel Xeon)"}, {"method": "r²SCAN+D4", "program": "our DFT code", "values": {"formation energy": -1.222}, "volume_above_measured_percent": 0.3, "magnetic_order": "none", "vCPU_hours": 0.44, "longest_run": "Our DFT code, r²SCAN+D4 single point (13 atoms, 7×7×7 k-mesh): 32 s on 4 vCPUs (Intel Xeon)"}, {"method": "r²SCAN+rVV10", "program": "our DFT code", "values": {"formation energy": -1.214, "cohesive energy": 5.42}, "volume_above_measured_percent": 0.1, "magnetic_order": "none", "vCPU_hours": 0.56, "longest_run": "Our DFT code, r²SCAN+rVV10 single point (13 atoms, 4×4×4 k-mesh, spin-polarised): 62 s on 4 vCPUs (Intel Xeon)"}, {"method": "r²SCAN-L", "program": "VASP 6.6.1", "notes": ["The ground state's runs didn't search the filling of the open d or f shell, so a state of lower energy, perhaps with a gap, may have been missed.", "In our tests this functional took one or more elements, which it isn't run on, to energies that seem too low by over 0.1 eV per atom. A compound could do the same."], "values": {"formation energy": -1.165}, "volume_above_measured_percent": 2.1, "magnetic_order": "ferromagnetic, undecided"}, {"method": "SCAN", "program": "VASP 6.6.1", "values": {"formation energy": -1.181}, "volume_above_measured_percent": 1.1, "magnetic_order": "none"}], "hybrid functionals": [{"method": "B3LYP", "program": "our DFT code", "values": {"formation energy": -1.157}, "volume_above_measured_percent": 5.4, "magnetic_order": "none", "vCPU_hours": 2.8, "longest_run": "Our DFT code, B3LYP relaxation (13 atoms, 4×4×4 k-mesh, 6 steps): 3.5 min on 16 vCPUs (Intel Xeon)"}, {"method": "HSE06", "program": "our DFT code", "values": {"formation energy": -1.157}, "volume_above_measured_percent": 0.0, "magnetic_order": "none", "vCPU_hours": 2.2, "longest_run": "Our DFT code, HSE06 relaxation (13 atoms, 4×4×4 k-mesh, 6 steps): 2.4 min on 16 vCPUs (Intel Xeon)"}, {"method": "HSE06", "program": "VASP 6.6.1", "notes": ["The ground state's runs didn't search the filling of the open d or f shell, so a state of lower energy, perhaps with a gap, may have been missed."], "values": {"formation energy": -1.147}, "volume_above_measured_percent": 0.2, "magnetic_order": "ferromagnetic, too faint to trust"}, {"method": "HSE06+D3", "program": "our DFT code", "values": {"formation energy": -1.169}, "volume_above_measured_percent": -4.7, "magnetic_order": "none", "vCPU_hours": 2.5, "longest_run": "Our DFT code, HSE06+D3 relaxation (13 atoms, 4×4×4 k-mesh, 7 steps): 2.6 min on 16 vCPUs (AMD EPYC)"}, {"method": "HSEsol", "program": "our DFT code", "values": {"formation energy": -1.204}, "volume_above_measured_percent": -2.7, "magnetic_order": "none", "vCPU_hours": 2.7, "longest_run": "Our DFT code, HSEsol relaxation (13 atoms, 4×4×4 k-mesh, 6 steps): 4.0 min on 16 vCPUs (Intel Xeon)"}, {"method": "PBE0", "program": "our DFT code", "values": {"formation energy": -1.167}, "volume_above_measured_percent": -0.1, "magnetic_order": "none", "vCPU_hours": 2.4, "longest_run": "Our DFT code, PBE0 relaxation (13 atoms, 4×4×4 k-mesh, 6 steps): 3.1 min on 16 vCPUs (AMD EPYC)"}, {"method": "r²SCAN0", "program": "our DFT code", "values": {"formation energy": -1.284}, "volume_above_measured_percent": 1.5, "magnetic_order": "ferromagnetic", "vCPU_hours": 4.6, "longest_run": "Our DFT code, r²SCAN0 relaxation (13 atoms, 4×4×4 k-mesh, spin-polarised, 5 steps): 3.8 min on 16 vCPUs (AMD EPYC)"}, {"method": "r²SCANh", "program": "our DFT code", "values": {"formation energy": -1.224}, "volume_above_measured_percent": 0.7, "magnetic_order": "none", "vCPU_hours": 2.5, "longest_run": "Our DFT code, r²SCANh single point (13 atoms, 4×4×4 k-mesh, spin-polarised): 3.1 min on 16 vCPUs (Intel Xeon)"}]}, "without_a_value": [{"methods": ["AM05 in VASP"], "why": "It ran, and gave no value of this that we count. Its report says: Elemental S couldn't be calculated in AM05, so there is no formation energy."}]}